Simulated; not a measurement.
{"material": "amorphous In₉₂W₈ oxide", "family": "amorphous oxide semiconductors", "design": {"base": "In", "second": "W", "second_percent": 8, "third": null, "third_percent": 0, "fourth": null, "fourth_percent": 0}, "nominal_atomic_percent": {"In": 35.11, "O": 61.83, "W": 3.05}, "method": "The learned potential PET-MAD-S 1.6 cooled 6 melts of about 100 atoms (starting temperature 3000 to 3500 K) at 66 to 76 K/ps, with its pressure corrected to DFT's, to 45% of their starting temperature, and then to 300 K in a few ps. r²SCAN+rVV10 then relaxed each glass's atoms and volume at 0 K. Springs kept the hot anions from pairing. So fast a quench leaves more disorder than a real glass has, and the composition may really crystallise or unmix. VASP then calculated the cells in r²SCAN+rVV10 at one k-point, without spin. A cell counts as relaxed if no force is over 0.15 eV/Å. A learned potential proposes how the ions follow a strain or a field, and directions in which it slides are pinned. That can leave one cell's modulus a fifth too high. The moduli are Voigt's averages, an upper bound. Neighbours are counted within 1.32 times the cation's usual distance to its three nearest anions, and their means are over the cations. The mean bond length averages each kind of bond's median. The formation energy is from the elements' crystals and molecules, whose runs had their own cutoff and k-meshes, with no correction. The electrons' responses are plain r²SCAN's. ε∞ is from our DFT code, by perturbation theory on a 3×3×3 mesh, with the cells as VASP had relaxed them. The ions' part of κ is VASP's, with Born charges from a finite field at one k-point. The spectrum is VASP's, of independent electrons on a 3×3×3 mesh, with the empty bands raised by HSE06's shift. Tauc's line is fitted where α is 30,000 to 200,000 per cm, and no gap is given where it ends well below the cells' lowest transitions. The index is at 633 nm, from our DFT code's ε∞, with that spectrum's dispersion.", "check_against_measurements": {"summary": "Against measurements on dense films and bulk glasses of oxides and oxynitrides, this method's mean error, and its root-mean-square error in a change, were: density 1% low and 5% (45 cases); Young's modulus 18% low and 21% (29 cases); index 1% high and 3% (34 cases); dielectric constant κ 3% low and 37% (76 cases); Tauc gap 13% low and 23% (31 cases, and 1 with no value). Over amorphous materials of all sorts, they were 1% high and 2% for 50 bond lengths, and 1% high and 13% for 53 coordination numbers. No formation energy or thermal conductivity was compared. Those cases had ε∞ from VASP's finite field at one k-point, so the index and κ with our DFT code's ε∞ haven't been compared with measurements.", "properties": {"density": {"bar": "met", "least_change_taken_as_resolved": "12%"}, "Young's modulus": {"bar": "missed, with an error in a change of 21% (23% among films), against a bar of 11% and 64% for predicting no change", "least_change_taken_as_resolved": "26%"}, "refractive index": {"bar": "missed, with an error in a change of 4.1% among films, against a bar of 3.5% and 19% for predicting no change", "least_change_taken_as_resolved": "7%"}, "dielectric constant κ": {"bar": "missed, with an error in a change of 37% (45% among films), against a bar of 15% and 90% for predicting no change", "least_change_taken_as_resolved": "57%"}, "mean bond length": {"bar": "missed, with an error in a change of 2.7% among films, against a bar of 2% and 22% for predicting no change", "least_change_taken_as_resolved": "4%"}, "mean coordination number": {"bar": "missed, with an error in a change of 13% (15% among films), against a bar of 10% and 69% for predicting no change", "least_change_taken_as_resolved": "17%"}}}, "density_g_per_cm3": {"mean": 7.019, "standard_error": 0.033, "cells": 6}, "youngs_modulus_gpa": {"mean": 107.368, "standard_error": 2.645, "cells": 6}, "refractive_index": {"mean": 2.202, "standard_error": 0.007, "cells": 4}, "static_dielectric_constant": {"mean": 18.171, "standard_error": 1.015, "cells": 4}, "tauc_gap_ev": {"mean": 2.608, "standard_error": 0.047, "cells": 4}, "mean_coordination": {"mean": 5.706, "standard_error": 0.025, "cells": 6}, "mean_bond_length_angstrom": {"mean": 2.143, "standard_error": 0.002, "cells": 6}, "formation_energy_ev_per_atom": {"mean": -1.846, "standard_error": 0.004, "cells": 6}, "reuss_lower_bound_on_youngs_modulus_gpa": 97.595, "neighbours": {"In": {"O": {"number": 5.71, "median_distance_angstrom": 2.164}}, "O": {"In": {"number": 3.249, "median_distance_angstrom": 2.164}, "W": {"number": 0.276, "median_distance_angstrom": 1.896}}, "W": {"O": {"number": 5.667, "median_distance_angstrom": 1.896}}}, "spectrum": {"note": "Near and below the gap it includes the defect states that so fast a quench leaves.", "photon_energy_ev": [1.6, 2.1, 2.6, 3.1, 3.6, 4.1, 4.6, 5.1, 5.6], "epsilon_2": [0.0, 0.0, 0.059, 0.299, 0.776, 1.296, 1.937, 2.469, 2.918]}, "notes_on_the_results": {"remarks": ["HSE06's highest filled and lowest empty levels at Γ, which may be a defect's, lie 2.31, 2.44, 2.45, 2.56 eV apart in the cells. It puts the six levels on each side of the gap 1.04 eV further apart, on average, than r²SCAN does.", "Tauc's line is fitted to the cells' mean r²SCAN spectrum of independent electrons, raised by that much, where α is 30,000 to 200,000 cm⁻¹. α first reaches 10,000 cm⁻¹ at 2.95 eV and 100,000 cm⁻¹ at 4.05 eV.", "The cells' own indices are 2.198, 2.189, 2.201, 2.221, and those cells' mean density is 7.067 g/cm³."]}, "run_times": ["melt and quench on the learned potential PET-MAD-S 1.6, 4 runs (97 to 102 atoms): 2,312 to 2,880 s each on 16 vCPUs (AMD EPYC, Intel Xeon).", "melt and quench on the learned potential PET-MAD-S 1.6, 2 runs (97 atoms): 5,518 to 7,030 s each on 4 vCPUs (AMD EPYC, Intel Xeon).", "r²SCAN response to a field in our DFT code, 4 runs (97 to 102 atoms): 29 to 45 s each on one H100."]}